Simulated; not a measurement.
{"formula": "BaAg2Ga3", "space_group": "Cmcm", "property": "relaxed structure and formation energy", "method": {"name": "r²SCAN", "program": "dft", "known_error": "On alloys and other crystals with few anions or none in our tests, it missed measured formation enthalpies by 0.05 eV per atom and volumes by 1.5% on average. Its competing phases and elements may have used any of our builds. Put on one zero, their energies agreed within 0.13 meV per atom in nine of ten, but about one magnetic run in fifty ended in another state."}, "notes": ["A learned potential took the relaxation's first steps, and DFT finished it. No distortion of lower symmetry was looked for, except any that an order of spins or orbitals brings, so the crystal may be unstable against one.", "The hull is built from a list of measured and predicted phases of these elements, in the same method. Most of those were relaxed by a learned potential and then loosely by DFT, which in a few left the potential's cell as it was.", "In our tests the cohesive energies of 22 transition metals missed by 0.4 eV per atom on average, and a compound carries its elements' errors in proportion.", "The states at the Fermi level are averaged over about 0.1 eV.", "A label such as Ga1 counts that element's sites, in the structure's order.", "The formation energy is relative to bcc Ba, fcc Ag and α-Ga.", "Our list of phases has no other structure of this formula, so none was compared."], "structure": {"cell": {"a": 10.878, "b": 8.607, "c": 5.614}, "sites": [["Ba", "4c", 0, 0.1703, 0.25], ["Ag", "8e", 0.289, 0, 0], ["Ga", "4c", 0, 0.5818, 0.25], ["Ga", "8g", 0.1847, 0.7752, 0.25]], "relaxed_in": "r²SCAN", "before_relaxation": {"source": "a calculated one from the Alexandria database", "space_group": "Cmcm", "cell": {"a": 10.91, "b": 8.711, "c": 5.73}, "sites": [["Ba", "4c", 0, 0.1728, 0.25], ["Ag", "8e", 0.2866, 0, 0], ["Ga", "4c", 0, 0.5748, 0.25], ["Ga", "8g", 0.1831, 0.7753, 0.25]]}}, "values": {"formation_energy_eV_per_atom": -0.298, "energy_above_hull_meV_per_atom": 64, "cohesive_energy_eV_per_atom": 3.01, "band_gap_eV": 0.0, "states_at_fermi_level_per_eV_per_atom": 0.26, "unenhanced_sommerfeld_coefficient_mJ_per_K2_per_mol_of_atoms": 0.6, "density_g_per_cm3": 7.11, "volume_Å3_per_atom": 21.9, "magnetic_order": "none", "dimensions_of_bonding": 3, "is_polar": false, "nearest_neighbours_Å": {"Ga–Ga": 2.61, "Ag–Ga": 2.65, "Ba–Ga": 3.48}, "neighbours": {"Ba": "11 Ga at 3.48 to 3.95 Å, 8 Ag (4 at 3.74 and 4 at 3.91 Å) and 2 Ba at 4.06 Å", "Ag": "6 Ga (2 at 2.65, 2 at 2.77 and 2 at 2.78 Å), 2 Ag at 2.81 Å and 2 Ba at 3.74 Å", "Ga1": "4 Ga (2 at 2.61 and 2 at 3.14 Å), 4 Ag at 2.78 Å and 3 Ba (2 at 3.53 and 1 at 3.54 Å)", "Ga2": "3 Ga (1 at 2.61 and 2 at 3.18 Å), 4 Ag (2 at 2.65 and 2 at 2.77 Å) and 4 Ba (2 at 3.48, 1 at 3.55 and 1 at 3.95 Å)"}, "lowest_mixture_of_other_formulas": [{"formula": "BaAgGa3", "space_group": "Cmcm", "share_of_atoms": 0.463, "formation_energy_eV_per_atom": -0.433, "structure_is_by_analogy": true}, {"formula": "BaGa4", "space_group": "I4/mmm", "share_of_atoms": 0.278, "formation_energy_eV_per_atom": -0.509, "structure_is_from": "the Materials Project"}, {"formula": "BaAg13", "space_group": "Fm-3c", "share_of_atoms": 0.259, "formation_energy_eV_per_atom": -0.075, "structure_is_by_analogy": true}], "energy_above_that_mixture_meV_per_atom": 64}, "notes_on_the_results": {"notes": ["No lower state came from starting with parallel spins.", "Its electrons could fill whole bands, but these overlap the next by at least 0.86 eV."]}, "run_times": {"relaxation_and_ground_state": ["The learned potential PET-MAD, first guess at the structure, which DFT may not use (12 atoms): 9 s on 4 vCPUs (AMD EPYC).", "r²SCAN single point, 4 runs (12 atoms): from 10 s (128 k-points, light settings) to 26 s (128 k-points, spin-polarised, light settings) on 4 vCPUs (AMD EPYC), summing to 65 s.", "r²SCAN single point (12 atoms, 360 k-points): 10 s on 16 vCPUs (AMD EPYC).", "r²SCAN relaxation (12 atoms, 180 k-points, 7 steps): 16 s on 16 vCPUs (AMD EPYC).", "r²SCAN single point with band energies (12 atoms, 180 k-points, bands at 144 k-points): 16 s on 16 vCPUs (AMD EPYC).", "Together these used 16 vCPU-minutes."]}}